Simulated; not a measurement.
{"formula": "Cs2ScTe3", "space_group": "Cmcm", "property": "Bader charges", "method": {"name": "r²SCAN+rVV10, with Bader's analysis of the density", "program": "our DFT code", "known_error": "In our tests on over 100 crystals, our DFT code's and VASP's mean charges of an element differed by 0.01 e in the median, and by about 0.3 e at most, in perchlorates, where our DFT code's match a calculation with all the electrons."}, "notes": ["Sites are numbered by element in the order of the structure's list, and are given only where an element's atoms differ by 0.05 e or more.", "A Bader charge is not an oxidation state: in a salt it's usually smaller, and in an alloy it also counts how the atoms share the space.", "Our own script averages the atoms' charges, and gives any maximum of the density on a bond between two like atoms of a non-metal or metalloid to those atoms.", "Electrons between the atoms, as in an electride, count as an atom's unless the density has a maximum there.", "The values leave out spin–orbit coupling."], "structure": {"cell": {"a": 14.375, "b": 10.712, "c": 6.677}, "sites": [["Cs", "8g", 0.1445, 0.1625, 0.25], ["Sc", "4c", 0, 0.5996, 0.25], ["Te", "4c", 0, 0.8515, 0.25], ["Te", "8e", 0.3539, 0, 0]], "relaxed_in": "r²SCAN+rVV10", "starting_structure": "a calculated one from the Open Quantum Materials Database"}, "values": {"mean_charges_e": {"Cs": 0.77, "Sc": 1.64, "Te": -1.06}, "charges_of_unlike_sites_e": {"Te1": -1.27, "Te2": -0.96}, "mean_basin_volumes_Å3": {"Cs": 41.5, "Sc": 12.8, "Te": 53.4}}, "ground_state": {"method": "r²SCAN+rVV10", "program": "our DFT code", "energy_above_hull_meV_per_atom": 44, "magnetic_order": "none"}, "run_times": {"this_property": ["Our DFT code, r²SCAN+rVV10 single point with Bader charges (12 atoms, 192 k-points): 34 s on 16 vCPUs (Intel Xeon)."]}}